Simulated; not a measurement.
{"formula": "Cr3Ir", "space_group": "Pm-3n", "property": "sound speeds, the Debye temperature, and rough estimates of the thermal conductivity", "method": {"name": "Christoffel's equation for sound, starting from the crystal as relaxed in MS2", "program": "VASP 6.6.1", "run_in": "MS2", "by_quantity": ["Debye temperature, longitudinal speed of sound, transverse speed of sound: MS2, from the elastic constants"], "in_general": "The elastic constants, from strained cells in the ground state's own method, give the speeds and the Debye temperature. Cahill's model gives the conductivity of a glass, and Slack's formula a rough one for the crystal, with no scattering calculated and the anharmonicity guessed from Poisson's ratio. In our test on 51 measured crystals, with r²SCAN's elastic constants, Slack's was typically off by a factor of 2.6, either way. The ground state's own program gives the stresses. Our own scripts fit the elastic constants to them, and apply the published formulas.", "caveats": ["In our tests on magnetic metals, MS2's runs in VASP on one structure settled in states up to 0.17 eV per atom apart."]}, "structure": {"cell": {"a": 4.666}, "sites": [["Cr", "6c", 0.25, 0, 0.5], ["Ir", "2a", 0, 0, 0]], "relaxed_in": "MS2", "starting_structure": "a measured one from the Crystallography Open Database"}, "values": {"longitudinal_sound_speed_of_a_polycrystal_in_km/s": 6.02, "shear_sound_speed_of_a_polycrystal_in_km/s": 3.37, "Debye_mean_of_the_sound_speeds_in_km/s": 3.74, "highest_sound_speed_in_any_direction_in_km/s": 6.38, "lowest_sound_speed_in_any_direction_in_km/s": 3.09, "acoustic_impedance_of_a_polycrystal_in_MRayl": 68.5, "Debye_temperature_from_the_elastic_constants_in_K": 477, "least_lattice_thermal_conductivity_at_300_K_by_Cahill's_model_in_W/(m_K)": 1.11, "lattice_thermal_conductivity_at_300_K_by_Slack's_formula_in_W/(m_K)": null}, "notes_on_the_results": {"notes": ["Sound, from the elastic constants by VASP's MS2: in a polycrystal 6.02 km/s lengthwise and 3.37 in shear, from a bulk modulus of 240 GPa, a shear modulus of 129 GPa and a density of 11.38 g/cm³. Its acoustic impedance is 68.5 MRayl.", "The three waves' speeds in km/s are 6.38, 3.09 and 3.09 along a. Over all directions they range from 3.09 to 6.38.", "Debye temperature: 477 K, from a mean speed of 3.74 km/s, which is over the single crystal's directions and weights the slowest waves most.", "Cahill's model gives 1.11 W/(m K) at 300 K for the conductivity that its lattice would have as a glass, which is roughly the least that it could have.", "In MS2 it is a metal, whose electrons carry and scatter heat, so Slack's estimate is left out."]}, "run_times": {"this_calculation": ["The learned potential PET-OMat, finite-difference Hessian to precondition DFT's relaxation, 5 runs (8 atoms): 9 to 10 s each on 4 vCPUs (AMD EPYC), summing to 49 s.", "VASP, MS2 relaxation in a fixed cell for the elastic constants, 5 runs (8 atoms, 15×15×15 k-mesh, spin-polarised): from 24 min (2 steps) to 3.5 h (5 steps) on 32 vCPUs, summing to 13 h.", "Together these used 418 vCPU-hours."]}}